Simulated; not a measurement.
{"formula": "C22H30CuN4O14S2", "space_group": "P-1", "property": "band gap", "method": {"name": "HSE06, without phonons or spin–orbit coupling", "program": "dft", "known_error": "In our tests on nine magnetic oxides of copper, HSE06's gap was always wider than the measured one, by 1.4 eV on average."}, "notes": ["The least direct gap is taken within one spin.", "Excitations within a partly filled d shell can absorb light far below this gap.", "Coordinates of k are in the reciprocal axes of the conventional cell.", "The remaining notes are on the crystal's structure and ground state.", "r²SCAN binds monovalent Cu in oxides too weakly against divalent Cu and the metal, by about 0.1 eV for each Cu atom in our test against measurement. So it makes Cu₂O unstable against CuO and Cu, though the real one is stable.", "r²SCAN+rVV10 can choose the wrong magnetic order, or give one to a crystal that really has none."], "caution": "The crystal's structure or ground state is in some doubt; see the notes after the results.", "values": {"band_gap_eV": 4.09, "gap_type": "between opposite spins", "valence_top_at": "zone-boundary point k = (0, 0, 0.5)", "conduction_bottom_at": "Γ", "least_direct_gap_eV": 4.3, "least_direct_gap_at": "zone-boundary point k = (0.5, −0.5, 0)", "sizes_of_the_largest_moments_within_atomic_spheres_μB": {"Cu": 0.71}}, "structure": {"cell": {"a": 7.467, "b": 9.966, "c": 10.589, "alpha": 108.26, "beta": 109.55, "gamma": 101.4}, "sites": [["N", "2i", 0.1672, 0.2164, 0.0751], ["N", "2i", 0.2618, 0.9653, 0.074], ["H", "2i", -0.0054, 0.2299, 0.8839], ["H", "2i", 0.002, 0.6822, 0.3146], ["H", "2i", 0.0377, 0.6479, 0.6206], ["H", "2i", 0.1395, 0.5379, 0.6739], ["H", "2i", 0.1536, 0.3284, 0.6178], ["H", "2i", 0.174, 0.5005, 0.9696], ["H", "2i", 0.1651, 0.7797, 0.8801], ["H", "2i", 0.2585, 0.8924, 0.3841], ["H", "2i", 0.2742, 0.1465, 0.7726], ["H", "2i", 0.306, 0.9127, 0.6242], ["H", "2i", 0.3245, 0.6762, 0.6018], ["H", "2i", 0.3334, 0.7668, 0.4128], ["H", "2i", 0.4456, 0.6409, 0.2289], ["H", "2i", 0.4575, 0.6984, 0.9684], ["H", "2i", 0.5385, 0.4981, 0.38], ["Cu", "1a", 0, 0, 0], ["C", "2i", 0.1177, 0.2931, 0.9924], ["C", "2i", 0.2171, 0.445, 0.0421], ["C", "2i", 0.2835, 0.8431, 0.9903], ["C", "2i", 0.3213, 0.2881, 0.2097], ["C", "2i", 0.3685, 0.5211, 0.1841], ["C", "2i", 0.3889, 0.1988, 0.2988], ["C", "2i", 0.4037, 0.1145, 0.8177], ["C", "2i", 0.4093, 0.0541, 0.209], ["C", "2i", 0.4211, 0.4417, 0.2691], ["C", "2i", 0.4217, 0.984, 0.7336], ["C", "2i", 0.4486, 0.7992, 0.0403], ["O", "2i", 0.0152, 0.0468, 0.2378], ["O", "2i", 0.1325, 0.3795, 0.7035], ["O", "2i", 0.1664, 0.6334, 0.6617], ["O", "2i", 0.1788, 0.2942, 0.4434], ["O", "2i", 0.233, 0.7846, 0.3393], ["O", "2i", 0.2857, 0.0853, 0.4694], ["O", "2i", 0.4358, 0.7129, 0.5738], ["S", "2i", 0.1982, 0.1503, 0.3684]], "relaxed_in": "r²SCAN+rVV10", "starting_structure": "a measured one from the Crystallography Open Database"}, "ground_state": {"method": "r²SCAN+rVV10", "program": "dft", "energy_above_hull_meV_per_atom": 190, "band_gap_eV": 1.82, "magnetic_order": "ferromagnetic", "kind_of_order_is_decided_in_this_method": false}, "notes_on_the_results": {"notes": ["The valence top is in the majority spin, and the conduction bottom in the other.", "The remaining notes are on the crystal's structure and ground state.", "The magnetic order is undecided, since the lowest states are too close to rank with confidence. The spins lie 7.5 Å or more apart and hardly couple, so they would be paramagnetic at all but the lowest temperatures."]}, "run_times": {"this_property": ["HSE06 single point with band energies (73 atoms, 12 k-points, bands at 9 k-points, spin-polarised): 94 s on 32 vCPUs (Intel Xeon)."]}}